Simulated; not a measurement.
{"formula": "NiSi", "space_group": "C2/m", "property": "Bader charges", "method": {"name": "r²SCAN, with Bader's analysis of the density", "program": "our DFT code", "known_error": "In our tests on over 100 crystals, our DFT code's and VASP's mean charges of an element differed by 0.01 e in the median, and by about 0.3 e at most, in perchlorates, where our DFT code's match a calculation with all the electrons."}, "notes": ["A Bader charge is not an oxidation state: in a salt it's usually smaller, and in an alloy it also counts how the atoms share the space.", "Our own script averages the atoms' charges, and gives any maximum of the density on a bond between two like atoms of a non-metal or metalloid to those atoms.", "Electrons between the atoms, as in an electride, count as an atom's unless the density has a maximum there."], "values": {"mean_charges_e": {"Ni": -0.47, "Si": 0.47}, "mean_basin_volumes_Å3": {"Ni": 12.2, "Si": 11.8}}, "structure": {"cell": {"a": 7.859, "b": 2.98, "c": 5.646, "beta": 133.56}, "sites": [["Ni", "4i", 0.0646, 0, 0.3453], ["Si", "4i", 0.2806, 0, 0.213]], "relaxed_in": "r²SCAN", "starting_structure": "a calculated one from the Alexandria database"}, "ground_state": {"method": "r²SCAN", "program": "our DFT code", "energy_above_hull_meV_per_atom": 80, "magnetic_order": "none"}, "notes_on_the_results": {"notes": ["The remaining notes are on the crystal's structure and ground state.", "The crystal lies 80 meV per atom above another structure of this formula, a measured one (COD 2300558) in space group Pnma."]}, "run_times": {"this_property": ["Our DFT code, r²SCAN single point with Bader charges (4 atoms, 4,320 k-points): 17 s on 16 vCPUs (Intel Xeon)."]}}